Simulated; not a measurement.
{"series": "Wet etching by HCl, with 3 further water molecules: Zn(OH)(H₂O)₂ bound to a chalcogen", "what_changes": "the group that leaves", "about": "These values are gathered from the members' own records, and the series may have further members that aren't given here. A pair of members is compared in the methods that have both. The methods disagree on it if two put it in opposite orders, each by more than any stated margin, and it's otherwise too close to tell if one is within that margin. Signs are counted likewise. A percentage is null where the mean size is within the margin. Agreement between methods doesn't show that they're right.", "quantities": [{"quantity": "the free-energy barrier at 25 °C, in kJ/mol, as the largest rise from the separate reactants, their complex or an intermediate", "methods_and_checks": ["Each cluster is a free molecule, whose name gives the bond that breaks after a dash, or as atoms 1 and 2 of its SMILES, and one step's rate isn't a film's etch rate. The functionals' values are def2-TZVPD single points by PySCF 2.15.1, in SMD water unless another continuum is named, on B3LYP-D4's structures, which a learned potential proposed, and with B3LYP-D4's vibrations. Any CCSD(T) is Psi4 1.11's DLPNO, with MP2's correction to the basis limit and ωB97M-V's solvation. The separate reactants are the cluster alone, and the etchant with its waters, each at 1 mol/L but for water, which is pure. Every method's barrier is along the path whose top is the lowest found by ωB97M-V, though it may start from a minimum beside that path, and every method's highest free energy is on that same path, which needn't be the lowest by the other methods. These calculations missed their check against measurements. ωB97M-V's barriers are 13 kJ/mol (17%) off on average for molecules in water, and order 49 of 53 clearly different pairs rightly, but its differences are about as far off as the measured ones are large. Against films' etch rates it's 27 kJ/mol (30%) off for Si, Ge and their compounds, and 44 (54%) too low for metals' oxides. It orders only 24 of 35 clear pairs of films rightly, and wrongly makes nitride faster than silica in dilute HF, and Ge slower than Si in H₂O₂.", "A metal starts with at most four neighbours here, fewer than it has in many solids, and so may react far more easily than its film. Its levels include its uptake of water, which is taken to be fast, so they aren't like for like with a nonmetal's. It can take up only the case's own few waters, which it shares with any second metal, so it may still have too few.", "The etchant's parts start together, and the cost of bringing them together from a dilute bath is left out."], "members": [{"member": "Zn(OH)(H₂O)₂–SH", "note": "Binding first. Its zero leaves out the coming together of Cl⁻ and H₃O⁺ from a dilute bath, whose free energy is +22 kJ/mol by ωB97M-V at 1 mol/L, from three waters round each.", "ωB97M-V": 61.5, "PBE0-D3(BJ)": 64.7, "r²SCAN-D4": 63.4, "LC-ωPBE-D3(BJ)": 68.2, "ωB97M-V in C-PCM": 59.0}, {"member": "Zn(OH)(H₂O)₂–SeH", "note": "Binding first. Its zero leaves out the coming together of Cl⁻ and H₃O⁺ from a dilute bath, whose free energy is +22 kJ/mol by ωB97M-V at 1 mol/L, from three waters round each.", "ωB97M-V": 56.0, "PBE0-D3(BJ)": 57.2, "r²SCAN-D4": 55.7, "LC-ωPBE-D3(BJ)": 57.0, "ωB97M-V in C-PCM": 59.2}], "agreement": {"margin": 4.0, "all methods": {"on_each_member's_sign": {"agree": 2, "disagree": 0}, "on_each_pair's_order": {"agree": 0, "disagree": 0, "too_close_to_tell": 1}}, "PBE0-D3(BJ) against ωB97M-V": {"on_each_member's_sign": {"agree": 2, "disagree": 0}, "on_each_pair's_order": {"agree": 1, "disagree": 0}, "mean_difference": 2.2, "mean_absolute_difference_as_percent_of_the_mean_size": 3.7, "mean_absolute_difference_in_changes_between_members_as_percent_of_their_mean_size": 36.4}, "r²SCAN-D4 against ωB97M-V": {"on_each_member's_sign": {"agree": 2, "disagree": 0}, "on_each_pair's_order": {"agree": 1, "disagree": 0}, "mean_difference": 0.8, "mean_absolute_difference_as_percent_of_the_mean_size": 1.9, "mean_absolute_difference_in_changes_between_members_as_percent_of_their_mean_size": 40.0}, "LC-ωPBE-D3(BJ) against ωB97M-V": {"on_each_member's_sign": {"agree": 2, "disagree": 0}, "on_each_pair's_order": {"agree": 1, "disagree": 0}, "mean_difference": 3.85, "mean_absolute_difference_as_percent_of_the_mean_size": 6.6, "mean_absolute_difference_in_changes_between_members_as_percent_of_their_mean_size": 103.6}, "ωB97M-V in C-PCM against ωB97M-V": {"on_each_member's_sign": {"agree": 2, "disagree": 0}, "on_each_pair's_order": {"agree": 0, "disagree": 0, "too_close_to_tell": 1}, "mean_difference": 0.35, "mean_absolute_difference_as_percent_of_the_mean_size": 4.9, "mean_absolute_difference_in_changes_between_members_as_percent_of_their_mean_size": 103.6}}}, {"quantity": "the path's highest free energy above the separate reactants at 25 °C, in kJ/mol", "methods_and_checks": ["Each cluster is a free molecule, whose name gives the bond that breaks after a dash, or as atoms 1 and 2 of its SMILES, and one step's rate isn't a film's etch rate. The functionals' values are def2-TZVPD single points by PySCF 2.15.1, in SMD water unless another continuum is named, on B3LYP-D4's structures, which a learned potential proposed, and with B3LYP-D4's vibrations. Any CCSD(T) is Psi4 1.11's DLPNO, with MP2's correction to the basis limit and ωB97M-V's solvation. The separate reactants are the cluster alone, and the etchant with its waters, each at 1 mol/L but for water, which is pure. Every method's barrier is along the path whose top is the lowest found by ωB97M-V, though it may start from a minimum beside that path, and every method's highest free energy is on that same path, which needn't be the lowest by the other methods. These calculations missed their check against measurements. ωB97M-V's barriers are 13 kJ/mol (17%) off on average for molecules in water, and order 49 of 53 clearly different pairs rightly, but its differences are about as far off as the measured ones are large. Against films' etch rates it's 27 kJ/mol (30%) off for Si, Ge and their compounds, and 44 (54%) too low for metals' oxides. It orders only 24 of 35 clear pairs of films rightly, and wrongly makes nitride faster than silica in dilute HF, and Ge slower than Si in H₂O₂.", "A metal starts with at most four neighbours here, fewer than it has in many solids, and so may react far more easily than its film. Its levels include its uptake of water, which is taken to be fast, so they aren't like for like with a nonmetal's. It can take up only the case's own few waters, which it shares with any second metal, so it may still have too few.", "The etchant's parts start together, and the cost of bringing them together from a dilute bath is left out."], "members": [{"member": "Zn(OH)(H₂O)₂–SH", "ωB97M-V": -16.2, "PBE0-D3(BJ)": -17.2, "r²SCAN-D4": -12.2, "LC-ωPBE-D3(BJ)": -9.9, "ωB97M-V in C-PCM": -35.2}, {"member": "Zn(OH)(H₂O)₂–SeH", "ωB97M-V": -24.8, "PBE0-D3(BJ)": -24.0, "r²SCAN-D4": -21.0, "LC-ωPBE-D3(BJ)": -19.5, "ωB97M-V in C-PCM": -33.0}], "agreement": {"margin": 4.0, "all methods": {"on_each_member's_sign": {"agree": 2, "disagree": 0}, "on_each_pair's_order": {"agree": 0, "disagree": 0, "too_close_to_tell": 1}}, "PBE0-D3(BJ) against ωB97M-V": {"on_each_member's_sign": {"agree": 2, "disagree": 0}, "on_each_pair's_order": {"agree": 1, "disagree": 0}, "mean_difference": -0.1, "mean_absolute_difference_as_percent_of_the_mean_size": 4.4, "mean_absolute_difference_in_changes_between_members_as_percent_of_their_mean_size": 20.9}, "r²SCAN-D4 against ωB97M-V": {"on_each_member's_sign": {"agree": 2, "disagree": 0}, "on_each_pair's_order": {"agree": 1, "disagree": 0}, "mean_difference": 3.9, "mean_absolute_difference_as_percent_of_the_mean_size": 19.0, "mean_absolute_difference_in_changes_between_members_as_percent_of_their_mean_size": 2.3}, "LC-ωPBE-D3(BJ) against ωB97M-V": {"on_each_member's_sign": {"agree": 2, "disagree": 0}, "on_each_pair's_order": {"agree": 1, "disagree": 0}, "mean_difference": 5.8, "mean_absolute_difference_as_percent_of_the_mean_size": 28.3, "mean_absolute_difference_in_changes_between_members_as_percent_of_their_mean_size": 11.6}, "ωB97M-V in C-PCM against ωB97M-V": {"on_each_member's_sign": {"agree": 2, "disagree": 0}, "on_each_pair's_order": {"agree": 0, "disagree": 0, "too_close_to_tell": 1}, "mean_difference": -13.6, "mean_absolute_difference_as_percent_of_the_mean_size": 66.3, "mean_absolute_difference_in_changes_between_members_as_percent_of_their_mean_size": 125.6}}}, {"quantity": "the free energy of the whole reaction with the neutral reagent, between separate molecules with no explicit water at 25 °C, in kJ/mol", "methods_and_checks": ["Each cluster is a free molecule, whose name gives the bond that breaks after a dash, or as atoms 1 and 2 of its SMILES, and one step's rate isn't a film's etch rate. The functionals' values are def2-TZVPD single points by PySCF 2.15.1, in SMD water unless another continuum is named, on B3LYP-D4's structures, which a learned potential proposed, and with B3LYP-D4's vibrations. Any CCSD(T) is Psi4 1.11's DLPNO, with MP2's correction to the basis limit and ωB97M-V's solvation. The separate reactants are the cluster alone, and the etchant with its waters, each at 1 mol/L but for water, which is pure.", "Against eight measured equilibria, ωB97M-V's net reactions are 28 kJ/mol (109%) too favourable for the four in which HF replaces a borate's OH, and 6 (47%) off on average for the rest."], "members": [{"member": "Zn(OH)(H₂O)₂–SH", "ωB97M-V": -57.0, "PBE0-D3(BJ)": -54.1, "r²SCAN-D4": -55.3, "LC-ωPBE-D3(BJ)": -55.3, "CCSD(T)": -55.3, "ωB97M-V in C-PCM": -56.6}, {"member": "Zn(OH)(H₂O)₂–SeH", "ωB97M-V": -42.9, "PBE0-D3(BJ)": -38.8, "r²SCAN-D4": -41.9, "LC-ωPBE-D3(BJ)": -39.9, "CCSD(T)": -40.6, "ωB97M-V in C-PCM": -39.8}, {"member": "Zn(OH)(H₂O)₂–TeH", "ωB97M-V": -36.0, "PBE0-D3(BJ)": -30.4, "r²SCAN-D4": -35.0, "LC-ωPBE-D3(BJ)": -32.4, "CCSD(T)": -33.4, "ωB97M-V in C-PCM": -30.7}], "agreement": {"margin": 4.0, "all methods": {"on_each_member's_sign": {"agree": 3, "disagree": 0}, "on_each_pair's_order": {"agree": 3, "disagree": 0}}, "PBE0-D3(BJ) against ωB97M-V": {"on_each_member's_sign": {"agree": 3, "disagree": 0}, "on_each_pair's_order": {"agree": 3, "disagree": 0}, "mean_difference": 4.2, "mean_absolute_difference_as_percent_of_the_mean_size": 9.3, "mean_absolute_difference_in_changes_between_members_as_percent_of_their_mean_size": 12.9}, "r²SCAN-D4 against ωB97M-V": {"on_each_member's_sign": {"agree": 3, "disagree": 0}, "on_each_pair's_order": {"agree": 3, "disagree": 0}, "mean_difference": 1.23, "mean_absolute_difference_as_percent_of_the_mean_size": 2.7, "mean_absolute_difference_in_changes_between_members_as_percent_of_their_mean_size": 3.3}, "LC-ωPBE-D3(BJ) against ωB97M-V": {"on_each_member's_sign": {"agree": 3, "disagree": 0}, "on_each_pair's_order": {"agree": 3, "disagree": 0}, "mean_difference": 2.77, "mean_absolute_difference_as_percent_of_the_mean_size": 6.1, "mean_absolute_difference_in_changes_between_members_as_percent_of_their_mean_size": 9.0}, "CCSD(T) against ωB97M-V": {"on_each_member's_sign": {"agree": 3, "disagree": 0}, "on_each_pair's_order": {"agree": 3, "disagree": 0}, "mean_difference": 2.2, "mean_absolute_difference_as_percent_of_the_mean_size": 4.9, "mean_absolute_difference_in_changes_between_members_as_percent_of_their_mean_size": 4.3}, "ωB97M-V in C-PCM against ωB97M-V": {"on_each_member's_sign": {"agree": 3, "disagree": 0}, "on_each_pair's_order": {"agree": 3, "disagree": 0}, "mean_difference": 2.93, "mean_absolute_difference_as_percent_of_the_mean_size": 6.5, "mean_absolute_difference_in_changes_between_members_as_percent_of_their_mean_size": 23.3}}}]}